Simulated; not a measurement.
{"series": "on β-Si₃N₄(0001) with 6.0 NH₂ and 6.0 NH per nm²: first ZrL₄ binds at N–H and loses L as HL; and in this step NH₃ replaces the grafted group's L with NH₂, releasing HL", "what_changes": "the ligand L", "about": "These values are gathered from the members' own records, and the series may have further members that aren't given here. A pair of members is compared in the methods that have both. The methods disagree on it if two put it in opposite orders, each by more than any stated margin, and it's otherwise too close to tell if one is within that margin. Signs are counted likewise. A percentage is null where the mean size is within the margin. Agreement between methods doesn't show that they're right.", "quantities": [{"quantity": "the barrier from the lowest earlier minimum on the surface to the saddle, in eV", "methods_and_checks": [{"for": ["Cl"], "about": "Plane-wave PAW DFT on slabs in the DFT code, with no zero-point terms. A learned potential proposed the structures, r²SCAN+rVV10 converged them, and any other method is a single point on those. This sort of step missed our check against measurements. Against 4 measured apparent activation energies, of silanes with silica's OH and of water with Al–CH₃, with zero-point terms added, r²SCAN+rVV10 was off by 0.27 eV on average (31% of their mean size), and too low in 2. On the same structures the error was 0.26 eV (30%) in HSE06-D3(BJ), 0.28 eV (33%) in rev-vdW-DF2, 0.48 eV (56%) in RPBE. Of 5 differences over 0.3 eV between those cases, r²SCAN+rVV10 had the right sign in 3, and was off by 0.45 eV (55%) on average. One reference was measured in supercritical CO₂, and one is our slope through two measured rates. No barrier of a metal precursor, or on a nitride, was checked. As a rough test of energies, one molecule's ligand exchanges in r²SCAN+rVV10 released this share of a whole cycle's measured heat, which includes the film's condensation: 72% for Al₂O₃. RPBE has no dispersion term, so can put a state that dispersion binds, as it does a large adsorbed molecule, far too high. The methods' agreement is therefore also counted without it."}, {"for": ["NEtMe", "NMe₂"], "about": "Plane-wave PAW DFT on slabs in the DFT code, with no zero-point terms. A learned potential proposed the structures, r²SCAN+rVV10 converged them, and any other method is a single point on those. This sort of step missed our check against measurements. Against 4 measured apparent activation energies, of silanes with silica's OH and of water with Al–CH₃, with zero-point terms added, r²SCAN+rVV10 was off by 0.27 eV on average (31% of their mean size), and too low in 2. On the same structures the error was 0.26 eV (30%) in HSE06-D3(BJ), 0.28 eV (33%) in rev-vdW-DF2, 0.48 eV (56%) in RPBE. Of 5 differences over 0.3 eV between those cases, r²SCAN+rVV10 had the right sign in 3, and was off by 0.45 eV (55%) on average. One reference was measured in supercritical CO₂, and one is our slope through two measured rates. No barrier of a metal precursor, or on a nitride, was checked. As a rough test of energies, one molecule's ligand exchanges in r²SCAN+rVV10 released this share of a whole cycle's measured heat, which includes the film's condensation: 72% for Al₂O₃. RPBE has no dispersion term, so can put a state that dispersion binds, as it does a large adsorbed molecule, far too high. The methods' agreement is therefore also counted without it. A value “on a cluster” is a hybrid's on the slab, corrected to the named method on a cluster that is cut from it, and so isn't independent of that hybrid's."}], "members": [{"member": "Cl", "note": "Its own record lists a doubt. Its saddle is very loose, or another motion's.", "r²SCAN+rVV10": 1.42, "HSE06-D3(BJ)": 1.43, "rev-vdW-DF2": 1.36, "RPBE": 1.52, "ωB97M-V": 1.4}, {"member": "NEtMe", "r²SCAN+rVV10": 0.93, "CCSD(T) on a cluster": 1.05, "HSE06-D3(BJ)": 0.93, "rev-vdW-DF2": 0.88, "RPBE": 0.83, "ωB97M-V": 1.05}, {"member": "NMe₂", "r²SCAN+rVV10": 0.87, "CCSD(T) on a cluster": 0.98, "HSE06-D3(BJ)": 0.88, "rev-vdW-DF2": 0.83, "RPBE": 0.75, "ωB97M-V": 0.98}], "agreement": {"margin": 0.03, "all methods but RPBE and CCSD(T) on a cluster": {"on_each_member's_sign": {"agree": 3, "disagree": 0}, "on_each_pair's_order": {"agree": 3, "disagree": 0}}, "all methods": {"on_each_member's_sign": {"agree": 3, "disagree": 0}, "on_each_pair's_order": {"agree": 3, "disagree": 0}}, "HSE06-D3(BJ) against r²SCAN+rVV10": {"on_each_member's_sign": {"agree": 3, "disagree": 0}, "on_each_pair's_order": {"agree": 3, "disagree": 0}, "mean_difference": 0.00667, "mean_absolute_difference_as_percent_of_the_mean_size": 0.6, "mean_absolute_difference_in_changes_between_members_as_percent_of_their_mean_size": 1.8}, "rev-vdW-DF2 against r²SCAN+rVV10": {"on_each_member's_sign": {"agree": 3, "disagree": 0}, "on_each_pair's_order": {"agree": 3, "disagree": 0}, "mean_difference": -0.05, "mean_absolute_difference_as_percent_of_the_mean_size": 4.7, "mean_absolute_difference_in_changes_between_members_as_percent_of_their_mean_size": 3.6}, "ωB97M-V against r²SCAN+rVV10": {"on_each_member's_sign": {"agree": 3, "disagree": 0}, "on_each_pair's_order": {"agree": 3, "disagree": 0}, "mean_difference": 0.07, "mean_absolute_difference_as_percent_of_the_mean_size": 7.8, "mean_absolute_difference_in_changes_between_members_as_percent_of_their_mean_size": 25.5}, "RPBE against r²SCAN+rVV10": {"on_each_member's_sign": {"agree": 3, "disagree": 0}, "on_each_pair's_order": {"agree": 3, "disagree": 0}, "mean_difference": -0.04, "mean_absolute_difference_as_percent_of_the_mean_size": 9.9, "mean_absolute_difference_in_changes_between_members_as_percent_of_their_mean_size": 40.0}, "CCSD(T) on a cluster against r²SCAN+rVV10": {"on_each_member's_sign": {"agree": 2, "disagree": 0}, "on_each_pair's_order": {"agree": 1, "disagree": 0}, "mean_difference": 0.115, "mean_absolute_difference_as_percent_of_the_mean_size": 12.8, "mean_absolute_difference_in_changes_between_members_as_percent_of_their_mean_size": 16.7}}}, {"quantity": "the largest rise on the whole way from the reactants to the products, any desorption included, in eV", "methods_and_checks": [{"for": ["Cl"], "about": "Plane-wave PAW DFT on slabs in the DFT code, with no zero-point terms. A learned potential proposed the structures, r²SCAN+rVV10 converged them, and any other method is a single point on those. This sort of step missed our check against measurements. Against 4 measured apparent activation energies, of silanes with silica's OH and of water with Al–CH₃, with zero-point terms added, r²SCAN+rVV10 was off by 0.27 eV on average (31% of their mean size), and too low in 2. On the same structures the error was 0.26 eV (30%) in HSE06-D3(BJ), 0.28 eV (33%) in rev-vdW-DF2, 0.48 eV (56%) in RPBE. Of 5 differences over 0.3 eV between those cases, r²SCAN+rVV10 had the right sign in 3, and was off by 0.45 eV (55%) on average. One reference was measured in supercritical CO₂, and one is our slope through two measured rates. No barrier of a metal precursor, or on a nitride, was checked. As a rough test of energies, one molecule's ligand exchanges in r²SCAN+rVV10 released this share of a whole cycle's measured heat, which includes the film's condensation: 72% for Al₂O₃. RPBE has no dispersion term, so can put a state that dispersion binds, as it does a large adsorbed molecule, far too high. The methods' agreement is therefore also counted without it."}, {"for": ["NEtMe", "NMe₂"], "about": "Plane-wave PAW DFT on slabs in the DFT code, with no zero-point terms. A learned potential proposed the structures, r²SCAN+rVV10 converged them, and any other method is a single point on those. This sort of step missed our check against measurements. Against 4 measured apparent activation energies, of silanes with silica's OH and of water with Al–CH₃, with zero-point terms added, r²SCAN+rVV10 was off by 0.27 eV on average (31% of their mean size), and too low in 2. On the same structures the error was 0.26 eV (30%) in HSE06-D3(BJ), 0.28 eV (33%) in rev-vdW-DF2, 0.48 eV (56%) in RPBE. Of 5 differences over 0.3 eV between those cases, r²SCAN+rVV10 had the right sign in 3, and was off by 0.45 eV (55%) on average. One reference was measured in supercritical CO₂, and one is our slope through two measured rates. No barrier of a metal precursor, or on a nitride, was checked. As a rough test of energies, one molecule's ligand exchanges in r²SCAN+rVV10 released this share of a whole cycle's measured heat, which includes the film's condensation: 72% for Al₂O₃. RPBE has no dispersion term, so can put a state that dispersion binds, as it does a large adsorbed molecule, far too high. The methods' agreement is therefore also counted without it. A value “on a cluster” is a hybrid's on the slab, corrected to the named method on a cluster that is cut from it, and so isn't independent of that hybrid's."}], "members": [{"member": "Cl", "note": "Its own record lists a doubt.", "r²SCAN+rVV10": 1.84, "HSE06-D3(BJ)": 1.88, "rev-vdW-DF2": 1.75, "RPBE": 1.52, "ωB97M-V": 1.79}, {"member": "NEtMe", "r²SCAN+rVV10": 0.93, "CCSD(T) on a cluster": 1.05, "HSE06-D3(BJ)": 0.93, "rev-vdW-DF2": 0.88, "RPBE": 0.83, "ωB97M-V": 1.05}, {"member": "NMe₂", "r²SCAN+rVV10": 0.87, "CCSD(T) on a cluster": 0.98, "HSE06-D3(BJ)": 0.88, "rev-vdW-DF2": 0.83, "RPBE": 0.75, "ωB97M-V": 0.98}], "agreement": {"margin": 0.03, "all methods but RPBE and CCSD(T) on a cluster": {"on_each_member's_sign": {"agree": 3, "disagree": 0}, "on_each_pair's_order": {"agree": 3, "disagree": 0}}, "all methods": {"on_each_member's_sign": {"agree": 3, "disagree": 0}, "on_each_pair's_order": {"agree": 3, "disagree": 0}}, "HSE06-D3(BJ) against r²SCAN+rVV10": {"on_each_member's_sign": {"agree": 3, "disagree": 0}, "on_each_pair's_order": {"agree": 3, "disagree": 0}, "mean_difference": 0.0167, "mean_absolute_difference_as_percent_of_the_mean_size": 1.4, "mean_absolute_difference_in_changes_between_members_as_percent_of_their_mean_size": 4.1}, "rev-vdW-DF2 against r²SCAN+rVV10": {"on_each_member's_sign": {"agree": 3, "disagree": 0}, "on_each_pair's_order": {"agree": 3, "disagree": 0}, "mean_difference": -0.06, "mean_absolute_difference_as_percent_of_the_mean_size": 4.9, "mean_absolute_difference_in_changes_between_members_as_percent_of_their_mean_size": 5.2}, "ωB97M-V against r²SCAN+rVV10": {"on_each_member's_sign": {"agree": 3, "disagree": 0}, "on_each_pair's_order": {"agree": 3, "disagree": 0}, "mean_difference": 0.06, "mean_absolute_difference_as_percent_of_the_mean_size": 7.7, "mean_absolute_difference_in_changes_between_members_as_percent_of_their_mean_size": 17.5}, "RPBE against r²SCAN+rVV10": {"on_each_member's_sign": {"agree": 3, "disagree": 0}, "on_each_pair's_order": {"agree": 3, "disagree": 0}, "mean_difference": -0.18, "mean_absolute_difference_as_percent_of_the_mean_size": 14.8, "mean_absolute_difference_in_changes_between_members_as_percent_of_their_mean_size": 22.7}, "CCSD(T) on a cluster against r²SCAN+rVV10": {"on_each_member's_sign": {"agree": 2, "disagree": 0}, "on_each_pair's_order": {"agree": 1, "disagree": 0}, "mean_difference": 0.115, "mean_absolute_difference_as_percent_of_the_mean_size": 12.8, "mean_absolute_difference_in_changes_between_members_as_percent_of_their_mean_size": 16.7}}}, {"quantity": "the saddle's energy from the gas, in eV"}, {"quantity": "the adsorption energy, in eV", "methods_and_checks": [{"for": ["Cl"], "about": "Plane-wave PAW DFT on slabs in the DFT code, with no zero-point terms. A learned potential proposed the structures, r²SCAN+rVV10 converged them, and any other method is a single point on those. This sort of step missed our check against measurements. Against 4 measured apparent activation energies, of silanes with silica's OH and of water with Al–CH₃, with zero-point terms added, r²SCAN+rVV10 was off by 0.27 eV on average (31% of their mean size), and too low in 2. On the same structures the error was 0.26 eV (30%) in HSE06-D3(BJ), 0.28 eV (33%) in rev-vdW-DF2, 0.48 eV (56%) in RPBE. Of 5 differences over 0.3 eV between those cases, r²SCAN+rVV10 had the right sign in 3, and was off by 0.45 eV (55%) on average. One reference was measured in supercritical CO₂, and one is our slope through two measured rates. No barrier of a metal precursor, or on a nitride, was checked. As a rough test of energies, one molecule's ligand exchanges in r²SCAN+rVV10 released this share of a whole cycle's measured heat, which includes the film's condensation: 72% for Al₂O₃. RPBE has no dispersion term, so can put a state that dispersion binds, as it does a large adsorbed molecule, far too high. The methods' agreement is therefore also counted without it."}, {"for": ["NEtMe", "NMe₂"], "about": "Plane-wave PAW DFT on slabs in the DFT code, with no zero-point terms. A learned potential proposed the structures, r²SCAN+rVV10 converged them, and any other method is a single point on those. This sort of step missed our check against measurements. Against 4 measured apparent activation energies, of silanes with silica's OH and of water with Al–CH₃, with zero-point terms added, r²SCAN+rVV10 was off by 0.27 eV on average (31% of their mean size), and too low in 2. On the same structures the error was 0.26 eV (30%) in HSE06-D3(BJ), 0.28 eV (33%) in rev-vdW-DF2, 0.48 eV (56%) in RPBE. Of 5 differences over 0.3 eV between those cases, r²SCAN+rVV10 had the right sign in 3, and was off by 0.45 eV (55%) on average. One reference was measured in supercritical CO₂, and one is our slope through two measured rates. No barrier of a metal precursor, or on a nitride, was checked. As a rough test of energies, one molecule's ligand exchanges in r²SCAN+rVV10 released this share of a whole cycle's measured heat, which includes the film's condensation: 72% for Al₂O₃. RPBE has no dispersion term, so can put a state that dispersion binds, as it does a large adsorbed molecule, far too high. The methods' agreement is therefore also counted without it. A value “on a cluster” is a hybrid's on the slab, corrected to the named method on a cluster that is cut from it, and so isn't independent of that hybrid's."}], "members": [{"member": "Cl", "note": "Its own record lists a doubt.", "r²SCAN+rVV10": -0.5, "HSE06-D3(BJ)": -0.5, "rev-vdW-DF2": -0.47, "RPBE": -0.2, "ωB97M-V": -0.49}, {"member": "NEtMe", "note": "In its adsorbed state a bond of the surface's own has already changed.", "r²SCAN+rVV10": -0.69, "CCSD(T) on a cluster": -0.61, "HSE06-D3(BJ)": -0.69, "rev-vdW-DF2": -0.63, "RPBE": -0.34, "ωB97M-V": -0.62}, {"member": "NMe₂", "note": "In its adsorbed state a bond of the surface's own has already changed.", "r²SCAN+rVV10": -0.7, "CCSD(T) on a cluster": -0.63, "HSE06-D3(BJ)": -0.7, "rev-vdW-DF2": -0.63, "RPBE": -0.32, "ωB97M-V": -0.65}], "agreement": {"margin": 0.03, "all methods but RPBE and CCSD(T) on a cluster": {"on_each_member's_sign": {"agree": 3, "disagree": 0}, "on_each_pair's_order": {"agree": 2, "disagree": 0, "too_close_to_tell": 1}}, "all methods": {"on_each_member's_sign": {"agree": 3, "disagree": 0}, "on_each_pair's_order": {"agree": 2, "disagree": 0, "too_close_to_tell": 1}}, "HSE06-D3(BJ) against r²SCAN+rVV10": {"on_each_member's_sign": {"agree": 3, "disagree": 0}, "on_each_pair's_order": {"agree": 2, "disagree": 0, "too_close_to_tell": 1}, "mean_difference": 0.0, "mean_absolute_difference_as_percent_of_the_mean_size": 0.0, "mean_absolute_difference_in_changes_between_members_as_percent_of_their_mean_size": 0.0}, "rev-vdW-DF2 against r²SCAN+rVV10": {"on_each_member's_sign": {"agree": 3, "disagree": 0}, "on_each_pair's_order": {"agree": 2, "disagree": 0, "too_close_to_tell": 1}, "mean_difference": 0.0533, "mean_absolute_difference_as_percent_of_the_mean_size": 8.5, "mean_absolute_difference_in_changes_between_members_as_percent_of_their_mean_size": 20.0}, "ωB97M-V against r²SCAN+rVV10": {"on_each_member's_sign": {"agree": 3, "disagree": 0}, "on_each_pair's_order": {"agree": 2, "disagree": 0, "too_close_to_tell": 1}, "mean_difference": 0.0433, "mean_absolute_difference_as_percent_of_the_mean_size": 6.9, "mean_absolute_difference_in_changes_between_members_as_percent_of_their_mean_size": 30.0}, "RPBE against r²SCAN+rVV10": {"on_each_member's_sign": {"agree": 3, "disagree": 0}, "on_each_pair's_order": {"agree": 2, "disagree": 0, "too_close_to_tell": 1}, "mean_difference": 0.343, "mean_absolute_difference_as_percent_of_the_mean_size": 54.5, "mean_absolute_difference_in_changes_between_members_as_percent_of_their_mean_size": 40.0}, "CCSD(T) on a cluster against r²SCAN+rVV10": {"on_each_member's_sign": {"agree": 2, "disagree": 0}, "on_each_pair's_order": {"agree": 0, "disagree": 0, "too_close_to_tell": 1}, "mean_difference": 0.075, "mean_absolute_difference_as_percent_of_the_mean_size": 10.8, "mean_absolute_difference_in_changes_between_members_as_percent_of_their_mean_size": null}}}, {"quantity": "the reaction energy, in eV"}]}